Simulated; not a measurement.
{"formula": "CaMg4Cu", "space_group": "Pmma", "property": "electric field gradients and quadrupole couplings", "method": {"name": "r²SCAN", "program": "dft", "known_error": "In our tests on 74 crystals, 83 quadrupole couplings of various elements lay typically 10% from the measured ones, and within 25% four times in five, though small ones can be far off."}, "notes": ["The gradients are for atoms at rest. Vzz is the tensor's principal value of largest size. A coupling is the size of eQVzz/h, for the isotope's tabulated quadrupole moment Q (Stone, IAEA, INDC(NDS)-0833, 2021). A site's number counts its element's sites in the structure's order."], "caution": "Some of these results are doubtful; see the notes after them.", "structure": {"cell": {"a": 8.701, "b": 4.213, "c": 7.571}, "sites": [["Ca", "2e", 0.25, 0, 0.4045], ["Mg", "2a", 0, 0, 0], ["Mg", "2f", 0.25, 0.5, 0.0459], ["Mg", "4j", 0.0656, 0.5, 0.6998], ["Cu", "2e", 0.25, 0, 0.8038]], "relaxed_in": "r²SCAN", "starting_structure": "a calculated one from the Alexandria database"}, "values": {"sites": {"Ca": {"Vzz_1e21_V_per_m2": 1.39, "asymmetry": 0.34, "isotope": "43Ca", "quadrupole_coupling_size_MHz": 1.38, "highest_NQR_line_MHz": 0.291}, "Mg1": {"Vzz_1e21_V_per_m2": -1.68, "asymmetry": 0.1, "isotope": "25Mg", "quadrupole_coupling_size_MHz": 8.08, "highest_NQR_line_MHz": 2.42}, "Mg2": {"Vzz_1e21_V_per_m2": 0.41, "asymmetry": 0.63, "isotope": "25Mg", "quadrupole_coupling_size_MHz": 1.96, "highest_NQR_line_MHz": 0.552}, "Mg3": {"Vzz_1e21_V_per_m2": 0.65, "asymmetry": 0.59, "isotope": "25Mg", "quadrupole_coupling_size_MHz": 3.12, "highest_NQR_line_MHz": 0.883}, "Cu": {"Vzz_1e21_V_per_m2": -0.98, "asymmetry": 0.72, "Vzz_axis": "along a", "isotope": "63Cu", "quadrupole_coupling_size_MHz": 5.23, "highest_NQR_line_MHz": 2.83}}}, "ground_state": {"method": "r²SCAN", "program": "dft", "energy_above_hull_meV_per_atom": 25, "magnetic_order": "none"}, "notes_on_the_results": {"notes": ["At Cu, a coarser mesh of k-points changes the gradient by 18%.", "By Löwdin's projections, Cu's d orbitals hold 9.86 electrons, and dxy + dx²−y² − (dxz + dyz)/2 − dz² is 0.00, with z along the axis of Vzz. These counts move charge from anions to cations, so they compare only between sites with like neighbours, and to about 0.03 electron. A positive imbalance makes Vzz more positive, but uneven p orbitals, which aren't counted, often outweigh it.", "At Ca, Mg1, Mg2 and Mg3, a coarser mesh of k-points may change the gradient by up to a quarter, or by 0.04 × 10²¹ V/m² where it is small."]}, "run_times": {"this_property": ["r²SCAN single point with electric field gradients, 2 runs (12 atoms): 9 s (320 k-points) and 18 s (660 k-points) on 16 vCPUs (AMD EPYC).", "r²SCAN single point (12 atoms, 320 k-points): 15 s on 16 vCPUs (AMD EPYC).", "Together these used 11 vCPU-minutes."]}}